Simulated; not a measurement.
{"material": "amorphous C₆₀H₂₃Si₉O₈ at 2.259 g/cm³", "nominal_atomic_percent": {"C": 60.0, "H": 23.0, "O": 8.0, "Si": 9.0}, "how_its_cells_were_made": "Learned potentials (NEPs) cooled 6 melts of about 122 atoms (starting temperature 4000 K) at 8.8 to 35 K/ps, at the stated density. Of several coolings of each, the amorphous one of lowest energy was annealed by the learned potential PET-MAD. The amorphous ones were 5 from NEP89. VASP, in r²SCAN+rVV10 without spin, then relaxed each glass's atoms at 0 K. Springs hindered gas molecules from forming while it was hot, and O from bonding to C or H. The density is an input. So fast a quench leaves far more dangling bonds than a real film has, and the composition may really crystallise or unmix.", "remarks": ["Some of these results are doubtful; see the notes after them."], "cells": 5, "density": {"method": "It's an input.", "g_per_cm3": 2.26}, "pressure": {"method": "The static pressure at that density, in r²SCAN+rVV10 by our DFT code.", "known_error": "It was within 1.5 GPa of VASP's in 19 films. It depends on the quench, and isn't a prediction of a deposited film's stress.", "gpa": 4.4}, "thermal_conductivity": {"method": "Calculated by the harmonic theory of Allen and Feldman, in r²SCAN+rVV10 without spin, by our plane-wave PAW DFT code. That relaxed each cell's atoms again at its volume, to 0.003 eV/Å, and found its force constants by perturbation theory, at 500 eV and the k-point (¼, ¼, ¼). They were interpolated to 4×4×4 wavevectors. The long-ranged forces of the Born charges are left out in every cell, and the levels there are smeared by 0.05 eV. A mode's diffusivity sums its couplings to the others by the heat flux, and we gave that sum's delta function a Gaussian's standard deviation of 2.3 to 2.4 meV, which is four spacings of the lower half of the modes. The modes have Bose–Einstein statistics, and the structure is frozen at every temperature. Anharmonicity, the long free paths of sound waves, any electrons' heat and a film's interfaces are left out.", "known_error": "It failed its check, and can read far too low. For 17 films of silicon nitride, silicon and carbon at room temperature, it gave a median 0.7 of the measured value, and 0.4 to 1.0 for eight in ten. It told them apart no better than one constant does. Hydrogenated silicon came out at a third of the measured value, and a bulk diamond-like carbon at under a tenth. Three carbon films read 0.8 to 1.5 at room temperature, and 0.4 to 0.9 at 100 K.", "numerical_tests": "In tests on ten networks' cells, more k-points moved the value at 300 K by 1% or less, and the Born charges' forces by up to 3%. Twice the atoms raised silicon's by 11%. VASP's force constants, with our own sum, agreed within about 1% in one cell.", "cautions": ["Some of these results are doubtful; see the notes after them."], "at_300_k_w_per_m_k": 1.11, "its_standard_error_over_the_cells": 0.03, "by_cell_at_300_k_w_per_m_k": {"1": 1.02, "2": 1.14, "3": 1.13, "4": 1.18, "5": 1.09}, "thermal_diffusivity_at_300_k_mm2_per_s": 0.595, "by_temperature_w_per_m_k": {"100 K": 0.383, "150 K": 0.616, "200 K": 0.815, "250 K": 0.98, "300 K": 1.11, "400 K": 1.31, "500 K": 1.43, "600 K": 1.52}, "notes_on_the_results": {"cautions": ["In cells 2 and 5, halving or doubling the Gaussian changes the value at 100 K by 11%.", "Cell 5: Its response to a field was very uneven, or off by over 10% by the program's estimate, so it was run again without the field."]}}, "minimum_thermal_conductivity": {"method": "Cahill and Pohl's formula, for comparison, with the speeds of sound from Voigt's averages of VASP's r²SCAN+rVV10 elastic constants. For those a learned potential proposed how the ions follow a strain.", "known_error": "For 17 films, the value at 300 K was a median 0.75 of the measured one, and 0.55 to 1.5 for eight in ten. It told them apart no better than one constant does.", "longitudinal_and_transverse_speeds_km_per_s": [9.77, 5.55], "at_300_k_w_per_m_k": 1.8, "at_high_temperature_w_per_m_k": 2.8}, "thermodynamics": {"method": "Our harmonic sums over the same r²SCAN+rVV10 modes of our DFT code, at constant volume.", "known_error": "They weren't checked against measurements. They leave out anharmonicity, expansion, the glass transition and the configurational entropy.", "heat_capacity_j_per_g_k": {"100 K": 0.194, "150 K": 0.354, "200 K": 0.517, "250 K": 0.677, "300 K": 0.829, "400 K": 1.1, "500 K": 1.31, "600 K": 1.47}, "vibrational_entropy_at_300_k_j_per_k_and_mole_of_atoms": 6.77, "zero_point_energy_mev_per_atom": 185.0}, "vibrations": {"method": "Our sums over the same harmonic r²SCAN+rVV10 modes and Allen–Feldman diffusivities of our DFT code, with the cells pooled. A participation ratio is 1 where all atoms share a mode's energy equally.", "known_error": "They weren't checked against measurements. In four cells of various glasses, VASP's wavenumbers agreed within about 5 cm⁻¹ (root mean square). So small a cell describes the lowest band poorly, and overstates a localised mode's participation ratio.", "columns": ["per cent of the modes", "their mean diffusivity in mm²/s", "per cent of the conductivity at 300 K", "their mean participation ratio at Γ"], "by_wavenumber_per_cm": {"0 to 200": [6.2, 1.011, 27.3, 0.28], "200 to 400": [13.5, 0.681, 34.7, 0.34], "400 to 600": [12.9, 0.57, 21.0, 0.38], "600 to 800": [13.8, 0.43, 11.4, 0.35], "800 to 1000": [12.1, 0.259, 3.8, 0.21], "1000 to 1200": [11.5, 0.162, 1.2, 0.19], "1200 to 1400": [12.0, 0.111, 0.5, 0.17], "1400 to 1600": [8.2, 0.056, 0.1, 0.1], "1600 to 1800": [2.2, 0.018, 0.0, 0.05], "2200 to 2400": [0.2, 0.0, 0.0, 0.01], "2400 to 2600": [0.1, 0.0, 0.0, 0.01], "2600 to 2800": [0.1, 0.0, 0.0, 0.01], "2800 to 3000": [1.5, 0.0, 0.0, 0.01], "3000 to 3200": [4.6, 0.001, 0.0, 0.01], "3200 to 3400": [1.3, 0.0, 0.0, 0.01]}}, "notes_on_the_results": {"remarks": ["1 of the 6 melts ended with crystallites or stacked layers, and is left out."]}, "run_times": ["r²SCAN+rVV10 relaxation, perturbation theory and Allen–Feldman sums in our DFT code, 5 runs (120 to 123 atoms): 533 to 606 s each on 16 vCPUs (AMD EPYC).", "r²SCAN+rVV10 relaxation, perturbation theory with a field and Allen–Feldman sums in our DFT code (121 atoms): 666 s on 16 vCPUs (AMD EPYC)."]}